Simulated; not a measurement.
{"material": "Y₃Ge₅ on ZnTe(110)", "family": "semiconductors under one contact", "design": {"semiconductor": "ZnTe", "face": "(110)", "contact": "Y3Ge5"}, "name": "Y₃Ge₅ on ZnTe(110)", "semiconductor": "ZnTe", "semiconductor_face": "(110)", "contact": "Y3Ge5", "contact_structure": "AlB₂ type with ordered vacancies", "contact_space_group": "P-62m", "spin": "none, so any magnetic order is left out", "terminating_element": null, "segregated_element": null, "method": "Periodic cells of alternating semiconductor and contact, each with two interfaces and its own orientation of the contact, which takes the strain. The learned potential PET-MAD chose each cell's endings and arrangement. Our DFT code then relaxed all but the semiconductor's middle in r²SCAN (PAW, 480 eV). A barrier joins r²SCAN's Fermi level to the bulk's HSE06 band edges through the electrostatic potential in that middle, with spin–orbit coupling in the valence edge. It and the interface energy are means of the cell's two interfaces. The interface energy is against the bulk semiconductor and the strained contact, whose strain energy is the learned potential's, at the chemical potentials given, which are in the middle of any range that is left free, and against the pure element for any added atoms. That with no reservoir has each cell at the potentials that favour it least, of those that the two crystals allow. A relaxation has settled once its forces are under 0.12 eV/Å and the next step promises under 0.03 eV, or once they are under 0.35 eV/Å and two steps have gained under 0.03 eV.", "check_against_measurements": {"summary": "The calculated electron barriers were compared with 84 published values, for cleanly laid metals and a few silicides on 16 semiconductors, and their difference between two semiconductors under one contact was 0.42 eV off (root mean square), or 0.38 eV without two partly finished cases. Diamond, SiC, GaN and ZnO were then set aside, as their barriers had been 0.6 to 1.2 eV off in separate checks of changing the contact, and on the other eleven it was 0.30 eV off, against 0.58 eV for predicting none, with barriers that were 0.16 eV too low on average, and nearly 0.4 eV on ZnS, ZnTe and CdTe. The difference between two contacts on one III–V crystal was worse than predicting none, and so was that between two nitrides or other such compounds on Si or Ge. On Ge, counting a later comparison, six of the seven contacts that were calculated under 0.35 eV measure 0.49 to 0.60. The ordered alloys, InAs, GaSb, AlSb, AlP, BP, BAs, BeTe, CdSe, the polar faces of CdS, compound contacts on any of these but Si and Ge, hole barriers, interface energies and the effect of changing the face are unchecked.", "properties": {"electron barrier": {"bar": "missed, with an error in a change of 0.42 eV, against a bar of 0.40 and 1.50 for predicting no change, once two partly finished cases are counted", "least_change_taken_as_resolved": "0.45 eV"}}, "failed": {"a barrier's change between two contacts on one III–V crystal": "an error in a change of 0.22 eV, against a bar of 0.40 and 0.17 for predicting no change", "a barrier's change between two nitrides or other such compounds on Si or Ge": "an error in a change of 0.36 eV, against a bar of 0.40 and 0.26 for predicting no change"}}, "notes": ["every interface is clean and at 0 K; the search lets the outer 3 to 4 Å of each crystal mix, which for a reactive metal can take up most or all of the contact, as that may be only 11 Å thick", "the search is short and can miss the lowest arrangement, and the barriers have no image lowering or band bending", "the k-mesh is shifted to leave out the zone's centre, so states at a band's very edge aren't sampled; a negative barrier means that the Fermi level lies in the band, and its size is rough", "VASP supplied the band edges' small steps from the k-mesh to the true extrema, and the spin–orbit shift"], "caution": "Some of these results are doubtful; see the notes after them.", "electron_barrier_eV": 0.75, "hole_barrier_eV": 1.21, "hse06_band_gap_eV": 1.96, "interface_energy_J_per_m2": -0.13, "interface_energy_with_no_reservoir_J_per_m2": 0.54, "values_are": "means over the cells", "cells_without_a_result": 0, "barrier_standard_error_eV": 0.19, "barrier_standard_error_is": "from the difference between a cell's two interfaces", "chemical_potentials_against_the_elements_eV": {"Zn": -0.57, "Te": -0.57, "Y": -1.02, "Ge": -0.61}, "cells": [{"contact_face": "(11-20)", "contact_strains_percent": [3.6, 2.4], "area_angstrom2": 105.8, "formula": "Ge40Te49Y31Zn46", "electron_barrier_eV": 0.75, "hole_barrier_eV": 1.21, "interface_energy_J_per_m2": -0.13, "rough_electron_barriers_at_the_semiconductors_upper_and_lower_faces_from_the_field_in_its_middle_eV": [0.57, 0.94], "k_mesh": [4, 2, 1], "largest_force_eV_per_angstrom": 0.092, "relaxation_settled": true, "thickest_mixed_layer_angstrom": 2.5, "contact_atoms": 71, "contact_atoms_over_3.6_angstrom_from_the_semiconductors": 52, "structure_from_the_learned_potential": {"lattice_angstrom": [[8.647, 0.0, 0.0], [0.0, 12.229, 0.0], [0.015, 2.731, 41.542]], "species": ["Ge", "Ge", "Ge", "Ge", "Ge", "Ge", "Ge", "Ge", "Ge", "Ge", "Y", "Y", "Y", "Y", "Y", "Y", "Te", "Te", "Zn", "Zn", "Zn", "Te", "Te", "Te", "Te", "Zn", "Zn", "Zn", "Te", "Te", "Zn", "Zn", "Zn", "Te", "Te", "Te", "Zn", "Zn", "Te", "Te", "Te", "Te", "Te", "Zn", "Zn", "Zn", "Zn", "Te", "Te", "Te", "Te", "Zn", "Zn", "Zn", "Zn", "Te", "Te", "Te", "Te", "Zn", "Zn", "Zn", "Zn", "Te", "Te", "Te", "Te", "Zn", "Zn", "Zn", "Zn", "Te", "Te", "Te", "Te", "Zn", "Zn", "Zn", "Zn", "Te", "Te", "Te", "Te", "Zn", "Zn", "Zn", "Zn", "Zn", "Zn", "Te", "Te", "Zn", "Te", "Te", "Zn", "Zn", "Zn", "Te", "Te", "Zn", "Zn", "Te", "Te", "Y", "Te", "Te", "Te", "Te", "Zn", "Zn", "Zn", "Te", "Y", "Y", "Y", "Y", "Y", "Y", "Ge", "Ge", "Ge", "Ge", "Ge", "Ge", "Ge", "Ge", "Ge", "Ge", "Y", "Y", "Y", "Y", "Y", "Y", "Ge", "Ge", "Ge", "Ge", "Ge", "Ge", "Ge", "Ge", "Ge", "Ge", "Y", "Y", "Y", "Y", "Y", "Y", "Ge", "Ge", "Ge", "Ge", "Ge", "Ge", "Ge", "Ge", "Ge", "Ge", "Y", "Y", "Y", "Y", "Y", "Y"], "cartesian_positions_angstrom": [[6.476, 1.632, -16.215], [2.151, 1.727, -16.155], [6.476, 9.522, -15.707], [2.153, 9.542, -15.676], [2.152, 6.044, -15.511], [6.477, 6.231, -15.426], [6.478, 3.782, -14.547], [6.474, 11.805, -14.566], [2.15, 11.828, -14.532], [2.154, 3.775, -14.311], [8.614, 1.616, -13.855], [4.335, 1.614, -13.857], [8.626, 9.842, -13.677], [4.326, 9.843, -13.676], [4.303, 5.73, -13.353], [8.647, 5.727, -13.348], [2.154, 7.902, -12.254], [6.478, 7.952, -12.239], [6.473, 3.984, -12.073], [0.147, 12.004, -11.67], [4.175, 12.006, -11.668], [2.156, 1.575, -11.552], [6.48, 1.401, -11.458], [8.633, 4.806, -9.99], [4.341, 4.808, -9.988], [6.482, 8.999, -9.775], [2.158, 8.938, -9.78], [2.166, 3.325, -9.637], [0.017, 10.512, -9.568], [4.3, 10.512, -9.567], [6.491, 3.261, -9.481], [8.635, 6.08, -7.599], [4.336, 6.082, -7.596], [2.163, 1.601, -7.588], [6.485, 7.6, -7.564], [2.161, 7.57, -7.56], [0.035, 0.029, -7.522], [4.293, 0.029, -7.522], [6.487, 1.531, -7.528], [0.0, 10.701, -5.405], [0.0, 4.586, -5.405], [4.324, 10.701, -5.405], [4.324, 4.586, -5.405], [2.162, 3.057, -5.405], [2.162, 9.172, -5.405], [6.486, 3.057, -5.405], [6.486, 9.172, -5.405], [2.162, 1.529, -3.243], [2.162, 7.643, -3.243], [6.486, 1.529, -3.243], [6.486, 7.643, -3.243], [4.324, 6.115, -3.243], [4.324, 0.0, -3.243], [0.0, 6.115, -3.243], [0.0, 0.0, -3.243], [4.324, 4.586, -1.081], [4.324, 10.701, -1.081], [0.0, 4.586, -1.081], [0.0, 10.701, -1.081], [6.486, 9.172, -1.081], [6.486, 3.057, -1.081], [2.162, 9.172, -1.081], [2.162, 3.057, -1.081], [6.486, 7.643, 1.081], [6.486, 1.529, 1.081], [2.162, 7.643, 1.081], [2.162, 1.529, 1.081], [0.0, 0.0, 1.081], [0.0, 6.115, 1.081], [4.324, 0.0, 1.081], [4.324, 6.115, 1.081], [0.0, 10.701, 3.243], [0.0, 4.586, 3.243], [4.324, 10.701, 3.243], [4.324, 4.586, 3.243], [2.162, 3.057, 3.243], [2.162, 9.172, 3.243], [6.486, 3.057, 3.243], [6.486, 9.172, 3.243], [2.162, 1.529, 5.405], [2.162, 7.643, 5.405], [6.486, 1.529, 5.405], [6.486, 7.643, 5.405], [4.324, 6.115, 5.405], [4.324, 0.0, 5.405], [0.0, 6.115, 5.405], [0.0, 0.0, 5.405], [2.163, 9.359, 7.38], [6.49, 2.943, 7.532], [4.36, 10.746, 7.582], [8.612, 10.746, 7.584], [6.487, 9.122, 7.604], [4.327, 4.532, 7.619], [8.648, 4.53, 7.616], [2.166, 2.923, 7.684], [4.26, 6.482, 9.399], [0.068, 6.478, 9.397], [2.162, 7.977, 9.571], [6.489, 1.388, 9.651], [0.071, 12.122, 9.851], [4.261, 12.12, 9.85], [6.488, 7.736, 9.888], [2.166, 1.543, 9.984], [6.487, 4.204, 10.601], [3.976, 5.167, 11.79], [0.356, 5.162, 11.787], [4.398, 10.65, 12.075], [8.574, 10.655, 12.079], [2.16, 9.232, 12.083], [2.164, 3.048, 12.292], [2.161, 6.941, 13.065], [6.487, 2.41, 13.327], [-0.011, 8.58, 14.534], [4.331, 8.576, 14.53], [4.329, 0.309, 14.548], [-0.003, 0.312, 14.549], [4.327, 4.391, 14.645], [8.643, 4.397, 14.644], [2.161, 2.399, 14.747], [6.487, 10.488, 15.421], [2.165, 10.551, 15.342], [6.486, 6.495, 15.31], [2.163, 6.294, 15.489], [6.487, 4.036, 16.563], [2.164, 8.471, 16.765], [6.489, 0.542, 16.654], [2.166, 0.419, 16.811], [6.488, 8.456, 16.969], [0.022, 10.524, 17.809], [4.307, 10.522, 17.81], [-0.009, 2.286, 17.913], [4.335, 2.283, 17.913], [-0.025, 6.48, 17.845], [4.352, 6.481, 17.845], [2.164, 4.329, 17.174], [6.486, 4.469, 18.993], [2.171, 8.742, 19.272], [6.493, 9.382, 19.559], [2.164, 12.149, 19.326], [6.489, 12.174, 19.149], [2.165, 2.483, 19.98], [6.492, 2.288, 20.216], [2.166, 6.21, 19.92], [6.49, 6.712, 20.118], [0.003, 4.431, 21.178], [4.328, 4.43, 21.18], [0.035, 8.336, 21.353], [4.296, 8.335, 21.353], [0.004, 0.443, 21.277], [4.323, 0.442, 21.275], [2.169, 10.503, 21.676], [6.492, 10.477, 22.098], [2.169, 2.714, 22.536], [6.492, 3.105, 22.755], [2.168, 6.12, 22.584], [6.49, 5.994, 22.645], [2.165, 8.546, 23.513], [6.49, 8.437, 23.606], [2.164, 0.262, 23.391], [6.487, 0.463, 23.382], [0.002, 10.53, 24.502], [4.329, 10.53, 24.504], [0.027, 2.257, 24.629], [4.304, 2.257, 24.63], [0.036, 6.582, 24.749], [4.296, 6.584, 24.751]]}, "structure_relaxed_in_r2scan": {"lattice_angstrom": [[8.647, 0.0, 0.0], [0.0, 12.229, 0.0], [0.013, 2.68, 41.631]], "species": ["Ge", "Ge", "Ge", "Ge", "Ge", "Ge", "Ge", "Ge", "Ge", "Ge", "Y", "Y", "Y", "Y", "Y", "Y", "Te", "Te", "Zn", "Zn", "Zn", "Te", "Te", "Te", "Te", "Zn", "Zn", "Zn", "Te", "Te", "Zn", "Zn", "Zn", "Te", "Te", "Te", "Zn", "Zn", "Te", "Te", "Te", "Te", "Te", "Zn", "Zn", "Zn", "Zn", "Te", "Te", "Te", "Te", "Zn", "Zn", "Zn", "Zn", "Te", "Te", "Te", "Te", "Zn", "Zn", "Zn", "Zn", "Te", "Te", "Te", "Te", "Zn", "Zn", "Zn", "Zn", "Te", "Te", "Te", "Te", "Zn", "Zn", "Zn", "Zn", "Te", "Te", "Te", "Te", "Zn", "Zn", "Zn", "Zn", "Zn", "Zn", "Te", "Te", "Zn", "Te", "Te", "Zn", "Zn", "Zn", "Te", "Te", "Zn", "Zn", "Te", "Te", "Y", "Te", "Te", "Te", "Te", "Zn", "Zn", "Zn", "Te", "Y", "Y", "Y", "Y", "Y", "Y", "Ge", "Ge", "Ge", "Ge", "Ge", "Ge", "Ge", "Ge", "Ge", "Ge", "Y", "Y", "Y", "Y", "Y", "Y", "Ge", "Ge", "Ge", "Ge", "Ge", "Ge", "Ge", "Ge", "Ge", "Ge", "Y", "Y", "Y", "Y", "Y", "Y", "Ge", "Ge", "Ge", "Ge", "Ge", "Ge", "Ge", "Ge", "Ge", "Ge", "Y", "Y", "Y", "Y", "Y", "Y"], "cartesian_positions_angstrom": [[6.477, 1.665, -16.234], [2.154, 1.723, -16.295], [6.477, 9.596, -15.919], [2.154, 9.546, -15.786], [2.154, 6.082, -15.536], [6.477, 6.123, -15.508], [6.478, 3.716, -14.532], [6.477, 11.849, -14.686], [2.154, 11.868, -14.676], [2.154, 3.752, -14.394], [8.637, 1.565, -13.891], [4.318, 1.566, -13.89], [8.622, 9.886, -13.821], [4.333, 9.886, -13.82], [4.288, 5.754, -13.426], [8.668, 5.755, -13.426], [2.154, 7.948, -12.285], [6.478, 8.013, -12.304], [6.478, 4.079, -12.056], [0.121, 11.94, -11.731], [4.188, 11.941, -11.731], [2.154, 1.527, -11.564], [6.478, 1.447, -11.5], [8.63, 4.793, -9.95], [4.332, 4.793, -9.949], [6.481, 9.034, -9.807], [2.157, 8.988, -9.792], [2.157, 3.294, -9.67], [0.009, 10.528, -9.562], [4.306, 10.528, -9.562], [6.481, 3.243, -9.484], [8.634, 6.095, -7.611], [4.332, 6.095, -7.61], [2.16, 1.6, -7.579], [6.483, 7.607, -7.565], [2.159, 7.58, -7.554], [0.034, 0.025, -7.551], [4.286, 0.025, -7.551], [6.484, 1.528, -7.513], [0.0, 10.701, -5.405], [0.0, 4.586, -5.405], [4.324, 10.701, -5.405], [4.324, 4.586, -5.405], [2.162, 3.057, -5.405], [2.162, 9.172, -5.405], [6.486, 3.057, -5.405], [6.486, 9.172, -5.405], [2.162, 1.529, -3.243], [2.162, 7.643, -3.243], [6.486, 1.529, -3.243], [6.486, 7.643, -3.243], [4.324, 6.115, -3.243], [4.324, 0.0, -3.243], [0.0, 6.115, -3.243], [0.0, 0.0, -3.243], [4.324, 4.586, -1.081], [4.324, 10.701, -1.081], [0.0, 4.586, -1.081], [0.0, 10.701, -1.081], [6.486, 9.172, -1.081], [6.486, 3.057, -1.081], [2.162, 9.172, -1.081], [2.162, 3.057, -1.081], [6.486, 7.643, 1.081], [6.486, 1.529, 1.081], [2.162, 7.643, 1.081], [2.162, 1.529, 1.081], [0.0, 0.0, 1.081], [0.0, 6.115, 1.081], [4.324, 0.0, 1.081], [4.324, 6.115, 1.081], [0.0, 10.701, 3.243], [0.0, 4.586, 3.243], [4.324, 10.701, 3.243], [4.324, 4.586, 3.243], [2.162, 3.057, 3.243], [2.162, 9.172, 3.243], [6.486, 3.057, 3.243], [6.486, 9.172, 3.243], [2.162, 1.529, 5.405], [2.162, 7.643, 5.405], [6.486, 1.529, 5.405], [6.486, 7.643, 5.405], [4.324, 6.115, 5.405], [4.324, 0.0, 5.405], [0.0, 6.115, 5.405], [0.0, 0.0, 5.405], [2.163, 9.332, 7.413], [6.487, 2.976, 7.544], [4.342, 10.756, 7.58], [8.631, 10.756, 7.58], [6.486, 9.158, 7.602], [4.318, 4.538, 7.589], [8.655, 4.538, 7.59], [2.163, 2.941, 7.691], [4.3, 6.454, 9.401], [0.027, 6.455, 9.4], [2.164, 7.919, 9.577], [6.488, 1.339, 9.614], [0.11, 12.118, 9.88], [4.218, 12.118, 9.88], [6.487, 7.781, 9.837], [2.164, 1.583, 10.0], [6.489, 3.991, 10.917], [3.99, 5.204, 11.82], [0.34, 5.205, 11.82], [4.413, 10.633, 12.069], [8.565, 10.633, 12.069], [2.165, 9.242, 12.058], [2.165, 3.091, 12.366], [2.166, 6.964, 13.044], [6.489, 2.322, 13.446], [-0.022, 8.587, 14.608], [4.353, 8.587, 14.608], [4.3, 0.238, 14.61], [0.031, 0.237, 14.61], [4.318, 4.354, 14.699], [8.66, 4.354, 14.699], [2.166, 2.349, 14.824], [6.489, 10.446, 15.477], [2.166, 10.497, 15.383], [6.489, 6.514, 15.296], [2.166, 6.3, 15.468], [6.49, 4.208, 16.621], [2.166, 8.425, 16.774], [6.49, 0.525, 16.635], [2.166, 0.37, 16.842], [6.489, 8.442, 17.086], [0.039, 10.463, 17.863], [4.293, 10.463, 17.864], [-0.031, 2.291, 17.916], [4.363, 2.291, 17.917], [-0.034, 6.413, 17.874], [4.365, 6.413, 17.874], [2.166, 4.368, 17.222], [6.49, 4.431, 19.073], [2.166, 8.599, 19.262], [6.49, 9.767, 19.816], [2.165, 12.082, 19.338], [6.489, 12.32, 19.074], [2.166, 2.412, 19.942], [6.49, 2.26, 20.382], [2.165, 6.073, 19.893], [6.49, 6.887, 19.967], [0.013, 4.36, 21.179], [4.318, 4.36, 21.178], [0.016, 8.326, 21.37], [4.317, 8.326, 21.37], [-0.016, 0.296, 21.233], [4.347, 0.298, 21.233], [2.166, 10.451, 21.68], [6.49, 10.508, 22.319], [2.165, 2.627, 22.504], [6.488, 3.497, 23.005], [2.167, 6.157, 22.565], [6.492, 6.13, 22.461], [2.167, 8.502, 23.569], [6.49, 8.382, 23.629], [2.165, 0.215, 23.373], [6.489, 0.715, 23.262], [-0.001, 10.484, 24.536], [4.333, 10.485, 24.535], [0.036, 2.228, 24.582], [4.295, 2.228, 24.582], [0.017, 6.466, 24.728], [4.317, 6.464, 24.727]]}}], "notes_on_the_results": {"notes": ["in its cell the two crystals have mixed, so the interface isn't abrupt: the barrier there is that of the mixed layer found, and not of the contact's own crystal and face, and the interface energy includes the heat of that reaction, as far as this thin cell and short search let it go", "the search could add or remove atoms at the chemical potentials given, as if from a reservoir, and the interface energy includes what that gained; had the two crystals been their only source, with pure elements left over, the same cells would give 0.54 J/m², or less if those elements reacted in turn", "the calculated gap is 0.2 to 0.4 eV narrower than the measured one"]}, "run_times": ["structure search with the learned potential PET-MAD (166 atoms): 822 s on 16 vCPUs (AMD EPYC).", "r²SCAN relaxation in our DFT code (166 atoms): 347 s on 60 vCPUs (Intel Xeon).", "r²SCAN single point in our DFT code (166 atoms): 483 s on 60 vCPUs (Intel Xeon)."]}